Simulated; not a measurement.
{"formula": "Ba4OBr6", "space_group": "P6_3mc", "property": "band gap under pressure", "method": {"name": "r²SCAN+rVV10, from cells of slightly less and more volume with the shape and atoms relaxed, at 0 K", "program": "dft", "known_error": "In our tests of r²SCAN on nine mostly stiff crystals without moments, the gap's dE/d ln V was on average 1.0 eV from the measured one and its dE/dP 7 meV per GPa, though a soft crystal's error per GPa can be many times that."}, "notes": ["The remaining notes are on the crystal's structure and ground state.", "The gap of a halide in r²SCAN+rVV10 is typically 25 to 35% too narrow, by our tests."], "caution": "Some of these results are doubtful; see the notes after them.", "structure": {"cell": {"a": 10.326, "c": 7.861}, "sites": [["Ba", "2b", "1/3", "2/3", 0], ["Ba", "6c", 0.1989, 0.8011, 0.4179], ["O", "2b", "1/3", "2/3", 0.3189], ["Br", "6c", 0.1413, 0.8587, 0.0228], ["Br", "6c", 0.4703, 0.5297, 0.7106]], "relaxed_in": "r²SCAN+rVV10", "starting_structure": "a calculated one from the Materials Project"}, "values": {"gap_slope_with_pressure_meV_per_GPa": 80.8, "gap_slope_with_log_volume_eV": -2.49, "least_direct_gap_slope_with_log_volume_eV": null, "hydrostatic_bulk_modulus_GPa": 30.8}, "ground_state": {"method": "r²SCAN+rVV10", "program": "dft", "energy_above_hull_meV_per_atom": 0, "band_gap_eV": 4.98, "magnetic_order": "none"}, "notes_on_the_results": {"notes": ["With 2% less and more volume (steps of 0.02 in ln V), and the shape and atoms relaxed, the pressure changes by +0.64 and −0.59 GPa, which is a bulk modulus of 30.8 GPa. Each 1% of volume changes a by 0.26% and c by 0.49%.", "The r²SCAN+rVV10 gap changes by +49 meV when squeezed and by −51 meV when stretched, so dE/d ln V is −2.49 eV and dE/dP is 80.8 meV per GPa.", "The least direct gap changes by +36 meV when squeezed and by −56 meV when stretched. Those make no single slope. The squeezed side alone gives a dE/d ln V of −1.78 eV and the stretched side −2.82, and neither counts as a result."]}, "run_times": {"this_property": ["r²SCAN+rVV10 relaxation in a fixed cell, 7 runs (22 atoms, 80 k-points): from 12 s (1 step) to 36 s (4 steps) on 16 vCPUs (AMD EPYC), summing to 2.7 min.", "r²SCAN+rVV10 single point with band energies, 3 runs (22 atoms, 3×3×3 k-mesh): from 17 s to 22 s (both of those: bands at 20 k-points) on 16 vCPUs (AMD EPYC), summing to 57 s.", "Together these used 58 vCPU-minutes."]}}